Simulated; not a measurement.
{"formula": "CsZnPdF5", "space_group": "Imma", "property": "relaxed structure and formation energy", "method": {"name": "r²SCAN", "program": "dft", "known_error": "On oxides and halides in our tests, it missed measured formation enthalpies by 0.07 eV per atom and volumes by 1% on average. Its competing phases and elements may have used any of our builds. Put on one zero, their energies agreed within 0.13 meV per atom in nine of ten, but about one magnetic run in fifty ended in another state."}, "notes": ["A learned potential took the relaxation's first steps, and DFT finished it. No distortion of lower symmetry was looked for, except any that an order of spins or orbitals brings, so the crystal may be unstable against one.", "The hull is built from a list of measured and predicted phases of these elements, in the same method. Most of those were relaxed by a learned potential and then loosely by DFT, which in a few left the potential's cell as it was.", "In our tests the cohesive energies of 22 transition metals missed by 0.4 eV per atom on average, and a compound carries its elements' errors in proportion.", "A label such as F1 counts that element's sites, in the structure's order.", "The formation energy is relative to bcc Cs, hcp Zn, fcc Pd (ferromagnetic in r²SCAN, unlike the real metal; the moments lower that metal by about 10 meV per Pd atom) and F₂ molecules.", "Our list of phases has no other structure of this formula, so none was compared."], "caution": "Some of these results are doubtful; see the notes after them.", "structure": {"cell": {"a": 6.498, "b": 7.574, "c": 10.629}, "sites": [["Cs", "4e", 0, 0.25, 0.6155], ["Zn", "4a", 0, 0, 0], ["Pd", "4c", 0.25, 0.25, 0.25], ["F", "4e", 0, 0.25, 0.9318], ["F", "16j", 0.2311, 0.065, 0.12]], "relaxed_in": "r²SCAN", "before_relaxation": {"source": "a calculated one, made by putting other elements into a structure from the Materials Project or the Crystallography Open Database and relaxing it with the learned potential PET-OMat", "space_group": "Imma", "cell": {"a": 6.717, "b": 7.629, "c": 10.812}, "sites": [["Cs", "4e", 0, 0.25, 0.617], ["Zn", "4a", 0, 0, 0], ["Pd", "4c", 0.25, 0.25, 0.25], ["F", "4e", 0, 0.25, 0.93], ["F", "16j", 0.2306, 0.0642, 0.1209]]}}, "values": {"formation_energy_eV_per_atom": -2.312, "energy_above_hull_meV_per_atom": 0, "cohesive_energy_eV_per_atom": 3.64, "band_gap_eV": 1.08, "gap_is_direct": false, "least_direct_gap_eV": 1.2, "density_g_per_cm3": 5.07, "volume_Å3_per_atom": 16.35, "magnetic_order": "none", "dimensions_of_bonding": 3, "is_polar": false, "nearest_neighbours_Å": {"Pd–F": 1.97, "Zn–F": 2.03, "Cs–F": 2.96}, "neighbours": {"Cs": "11 F (4 at 2.96, 2 at 3.29 and 5 at 3.36 Å) [4 more F at 3.98 Å]", "Zn": "6 F at 2.03 Å [ZnF₆ octahedron, angles 85 to 95°]", "Pd": "4 F at 1.97 Å [PdF₄ square]", "F1": "2 Zn at 2.03 Å (138° apart) and 3 Cs (2 at 3.29 and 1 at 3.36 Å)", "F2": "1 Pd at 1.97 Å, 1 Zn at 2.03 Å (Pd–F–Zn 131°) and 2 Cs at 2.96 and 3.36 Å"}, "shortest_distances_of_other_pairs_Å": {"Pd–Pd": 3.25, "Zn–Pd": 3.64, "Zn–Zn": 3.79, "Cs–Zn": 3.96}, "lowest_mixture_of_other_formulas": [{"formula": "CsPdF3", "space_group": "Pm-3m", "share_of_atoms": 0.625, "formation_energy_eV_per_atom": -2.141, "structure_is_from": "the Materials Project"}, {"formula": "ZnF2", "space_group": "P4_2/mnm", "share_of_atoms": 0.375, "formation_energy_eV_per_atom": -2.591, "structure_is_from": "the Materials Project"}], "energy_above_that_mixture_meV_per_atom": -2}, "notes_on_the_results": {"notes": ["Through its 6 F, Zn shares corners with 2 Zn (Zn–F–Zn 138°) and 4 Pd. Through its 4 F, Pd shares corners with 4 Zn. That count leaves out Cs.", "No moments survive from a start with parallel spins.", "The band gap is indirect, from Γ to the zone-boundary point k = (0, 0, 1). The least direct gap lies at the zone-boundary point k = (0, 0, 1). Here k is in the reciprocal axes of the conventional cell.", "In our tests on compounds of Rh, Ir, Pd, Pt or Au with oxygen or a halogen, so narrow a gap in r²SCAN was typically 45 to 65% narrower than HSE06's, which may itself be too wide."]}, "run_times": {"relaxation_and_ground_state": ["The learned potential PET-MAD, first guess at the structure, which DFT may not use (16 atoms): 20 s on 4 vCPUs (Intel Xeon).", "r²SCAN single point, 2 runs (16 atoms): 14 s (144 k-points) and 16 s (45 k-points, spin-polarised) on 4 vCPUs (AMD EPYC).", "r²SCAN relaxation (16 atoms, 45 k-points, 5 steps): 15 s on 4 vCPUs (AMD EPYC).", "r²SCAN single point with band energies (16 atoms, 45 k-points, bands at 65 k-points): 7 s on 16 vCPUs (AMD EPYC).", "r²SCAN single point with band energies (16 atoms, 45 k-points, bands at 28 k-points): 10 s on 4 vCPUs (AMD EPYC).", "Together these used 6.9 vCPU-minutes."]}}